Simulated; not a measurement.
{"formula": "Ta3VB8", "space_group": "P6/mmm", "property": "Bader charges", "method": {"name": "r²SCAN, with Bader's analysis of the density", "program": "our DFT code", "known_error": "In our tests on over 100 crystals, our DFT code's and VASP's mean charges of an element differed by 0.01 e in the median, and by about 0.3 e at most, in perchlorates, where our DFT code's match a calculation with all the electrons."}, "notes": ["Sites are numbered by element in the order of the structure's list, and are given only where an element's atoms differ by 0.05 e or more.", "A Bader charge is not an oxidation state: in a salt it's usually smaller, and in an alloy it also counts how the atoms share the space.", "Our own script averages the atoms' charges, and gives any maximum of the density on a bond between two like atoms of a non-metal or metalloid to those atoms.", "Electrons between the atoms, as in an electride, count as an atom's unless the density has a maximum there.", "The values leave out spin–orbit coupling."], "caution": "The crystal's structure or ground state is in some doubt; see the notes after the results.", "structure": {"cell": {"a": 3.068, "c": 12.931}, "sites": [["Ta", "1a", 0, 0, 0], ["Ta", "2e", 0, 0, 0.2572], ["V", "1b", 0, 0, 0.5], ["B", "4h", "1/3", "2/3", 0.1289], ["B", "4h", "1/3", "2/3", 0.385]], "relaxed_in": "r²SCAN", "starting_structure": "a calculated one, made by putting other elements into a structure from the Materials Project or the Crystallography Open Database and relaxing it with the learned potential PET-OMat"}, "values": {"mean_charges_e": {"Ta": 1.53, "V": 1.29, "B": -0.74}, "charges_of_unlike_sites_e": {"B1": -0.76, "B2": -0.71}, "mean_basin_volumes_Å3": {"Ta": 11.2, "V": 8.2, "B": 7.9}}, "ground_state": {"method": "r²SCAN", "program": "our DFT code", "energy_above_hull_meV_per_atom": 54, "magnetic_order": "antiferromagnetic", "kind_of_order_is_decided_in_this_method": false}, "notes_on_the_results": {"notes": ["The remaining notes are on the crystal's structure and ground state.", "The magnetic order is undecided, since the lowest states are too close to rank with confidence. Only some starts reach its moments, and DFT often gives such a metal moments that the real one lacks, so this one's may not be real."]}, "run_times": {"this_property": ["Our DFT code, r²SCAN single point with Bader charges (24 atoms, 512 k-points, spin-polarised): 67 s on 16 vCPUs (AMD EPYC)."]}}